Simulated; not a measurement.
{"formula": "Ba2Pd3Si5", "space_group": "Ibam", "property": "Bader charges", "method": {"name": "r²SCAN, with Bader's analysis of the density", "program": "our DFT code", "known_error": "In our tests on over 100 crystals, our DFT code's and VASP's mean charges of an element differed by 0.01 e in the median, and by about 0.3 e at most, in perchlorates, where our DFT code's match a calculation with all the electrons."}, "notes": ["Sites are numbered by element in the order of the structure's list, and are given only where an element's atoms differ by 0.05 e or more.", "A Bader charge is not an oxidation state: in a salt it's usually smaller, and in an alloy it also counts how the atoms share the space.", "Our own script averages the atoms' charges, and gives any maximum of the density on a bond between two like atoms of a non-metal or metalloid to those atoms.", "Electrons between the atoms, as in an electride, count as an atom's unless the density has a maximum there."], "structure": {"cell": {"a": 10.553, "b": 12.402, "c": 6.073}, "sites": [["Ba", "8j", 0.2408, 0.3739, 0], ["Pd", "4a", 0, 0, 0.25], ["Pd", "8j", 0.1076, 0.6319, 0], ["Si", "4b", 0.5, 0, 0.25], ["Si", "8g", 0, 0.2383, 0.25], ["Si", "8j", 0.126, 0.1215, 0]], "relaxed_in": "r²SCAN", "starting_structure": "a calculated one from the Alexandria database"}, "values": {"mean_charges_e": {"Ba": 1.23, "Pd": -0.81, "Si": -0.01}, "charges_of_unlike_sites_e": {"Pd1": -0.63, "Pd2": -0.9, "Si1": 0.22, "Si2": 0.03, "Si3": -0.16}, "mean_basin_volumes_Å3": {"Ba": 23.6, "Pd": 21.0, "Si": 17.7}}, "ground_state": {"method": "r²SCAN", "program": "our DFT code", "energy_above_hull_meV_per_atom": 61, "magnetic_order": "none"}, "run_times": {"this_property": ["Our DFT code, r²SCAN single point with Bader charges (20 atoms, 256 k-points): 17 s on 16 vCPUs (AMD EPYC)."]}}